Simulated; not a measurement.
{"material": "amorphous SiO₂/largely crystalline HfO₂ with an oxide layer of 75% Nb and 25% Zr", "family": "dipole layers between amorphous silica and largely crystalline hafnia", "design": {"dopant": "Nb", "codopant": "Zr", "share": 25}, "added_cations_1e14_per_cm2": {"Nb": 5.44, "Zr": 1.81}, "method": "Learned potentials made this structure. NEP89 quenched the two films, and PET-MAD relaxed them, and then, with every mass set to 25 u, melted the middle of the stack at 5000 K, held it at 3200 K for 4.5 ps, cooled it to 1400 K in 9 ps and then to 100 K, and relaxed it. r²SCAN at 500 eV (PAW, Γ point, dipole correction) then relaxed it for up to 12 steps, towards 0.12 eV/Å. Atoms tagged 0 stayed where the potentials put them, and those tagged 2 moved as one body. The undoped stacks' and crystalline oxides' values were calculated beforehand in the DFT code, with the same PAW files. A threshold shift is the vacuum step of a blank, which is the same stack with a layer of HfO₂, less this stack's.", "check_against_measurements": "This method missed its check: for six elements, differences between mean shifts were 0.32 V off, where 0.25 was allowed and predicting no change gives 0.44. That supports a large change's direction, and not its size. The other quantities are unchecked. No measured shift was compared for Nb. No measured shift was compared for Zr.", "limits": "There is no silicon channel, gate metal or fixed charge, and the layer was put at the interface by hand. The potentials have no explicit long-range electrostatics. PET-MAD's energies favour large dipoles more than r²SCAN's do, so it probably exaggerates differences between layers. The slab's free faces can set its gap. The melt's height is fixed by an assumed volume for each oxide, which the added thickness mostly repeats.", "note": "This is one small glass. Its step scatters from glass to glass by 0.6 to 1.2 V, depending on the layer, so only the mean of many is a prediction. A state's shares are as the DFT code divides it among the atoms, and another division would give other shares.", "zero_of_the_shifts": "The blank only adds HfO₂ to HfO₂, which should shift nothing, yet its vacuum step lies 0.26 ± 0.05 V from that of the stack with no layer, for an unknown cause. So the zero of these shifts is unsure by about that much, and those from the blank were mostly more negative than the measured ones. This layer's mean shift is negative from the blank and positive from the stack with no layer, so the calculation doesn't show which way it moves a threshold.", "threshold_shift_of_all_cells_V": {"mean": -0.156, "standard_error": 0.06, "cells": 126, "mean_from_the_stack_with_no_layer": 0.112}, "r2SCAN": {"vacuum_step_hafnia_less_silica_eV": -0.867, "slab_gap_eV": 3.573, "highest_filled_state_shares": {"O": 0.96, "Si": 0.01, "Hf": 0.01, "Nb": 0.01, "Zr": 0.01}, "lowest_empty_state_shares": {"O": 0.32, "Si": 0.01, "Hf": 0.04, "Nb": 0.62, "Zr": 0.0}, "threshold_shift_V": 0.093, "largest_force_left_eV_per_angstrom": 0.098, "dopants": {"Nb": {"effective_coordination_number": 4.35, "oxygen_bond_angstrom": 1.901, "share_of_its_oxygens_on_Si": 0.12, "share_of_its_oxygens_on_Hf": 0.64}, "Zr": {"effective_coordination_number": 4.21, "oxygen_bond_angstrom": 1.998, "share_of_its_oxygens_on_Si": 0.12, "share_of_its_oxygens_on_Hf": 0.25}}, "Si_O_Si_bridges": 46, "oxygens_on_one_Si": 4, "O_O_bonds": 0}, "structure_from_the_learned_potentials": {"cell_angstrom": [10.5, 10.5, 30.0], "elements": "O O O O O O Si O O O O Si O Si O O O O O O Si Si O O O Si O O Si Si O O Si O O O Si Si O O O Si O Si O Si O O O O O Si Si Si O O Si Si O Si O Si O Si O O O Si O O O Si O O O Hf O O O Hf Hf Hf O O O Hf Hf O O O O O O O O O O O Hf O O Hf O Hf O Hf O O Hf Hf O O Hf O O Hf Hf Hf O O O O O Hf Hf Hf O O O O O O Hf O O O Hf Hf O O Hf Hf O O O O O O O O Nb O O O Nb Nb O Nb Zr O O Nb O O O Nb O Zr O O O", "tags": "100011010110110101000100011010111101001101001011100110001101101100100010121122221211212212122221111112212112212121122112222121111212211211122212111111111111111111111111111", "positions_angstrom": [[10.44, 5.379, 12.592], [0.661, 9.747, 8.336], [6.392, 0.08, 6.071], [7.056, 6.276, 7.961], [9.111, 1.116, 11.951], [6.553, 4.458, 9.807], [3.548, 4.322, 8.582], [1.453, 4.323, 14.773], [1.014, 5.761, 5.713], [2.278, 8.911, 10.66], [3.799, 9.089, 12.968], [2.032, 4.522, 6.012], [3.871, 6.946, 11.672], [6.439, 9.396, 10.098], [0.21, 8.219, 6.218], [8.585, 2.105, 9.625], [8.786, 9.761, 7.06], [3.582, 5.404, 9.738], [6.623, 9.384, 8.485], [3.448, 2.837, 9.23], [7.683, 5.137, 8.891], [3.692, 8.542, 11.423], [4.848, 4.446, 7.613], [6.923, 8.059, 6.135], [3.56, 4.6, 5.36], [10.333, 6.018, 9.651], [4.92, 4.433, 11.85], [0.083, 6.417, 8.124], [1.658, 10.05, 9.637], [8.781, 2.547, 8.085], [7.279, 8.139, 10.706], [2.428, 4.755, 12.073], [5.187, 8.974, 13.945], [2.183, 9.256, 15.56], [0.452, 0.403, 5.957], [0.608, 2.823, 12.02], [10.4, 6.648, 6.514], [6.131, 1.59, 6.638], [0.633, 4.683, 10.145], [8.863, 7.53, 12.681], [1.228, 3.154, 5.563], [0.902, 4.365, 11.733], [7.602, 1.926, 7.197], [0.953, 1.858, 6.524], [0.182, 7.192, 10.717], [5.069, 4.354, 6.006], [8.76, 5.772, 9.904], [4.898, 9.138, 10.525], [7.146, 2.903, 11.749], [2.431, 1.623, 7.133], [10.278, 2.245, 7.578], [0.223, 1.267, 11.886], [7.881, 1.62, 11.01], [3.51, 1.493, 8.325], [5.62, 2.829, 5.686], [5.017, 1.381, 7.792], [7.342, 7.356, 12.14], [6.483, 4.37, 11.432], [8.871, 6.285, 6.028], [3.714, 5.388, 11.343], [0.809, 0.606, 10.532], [7.275, 6.494, 6.369], [7.097, 5.737, 12.07], [10.318, 6.984, 12.295], [2.263, 4.556, 7.624], [8.531, 4.134, 7.953], [6.91, 0.354, 10.699], [10.399, 9.663, 6.89], [6.222, 5.468, 5.614], [3.064, 0.186, 9.135], [0.932, 7.85, 13.108], [7.186, 9.444, 6.95], [0.608, 6.78, 20.969], [4.06, 10.273, 24.628], [2.635, 4.469, 19.827], [9.194, 7.96, 20.404], [9.297, 2.626, 22.626], [7.556, 7.833, 24.582], [7.562, 10.275, 24.631], [5.808, 3.874, 24.21], [5.96, 2.706, 20.584], [7.559, 1.215, 23.105], [0.188, 10.147, 17.29], [7.553, 1.356, 20.917], [4.058, 2.58, 24.577], [9.413, 8.302, 16.702], [4.063, 6.46, 23.104], [9.31, 0.096, 22.817], [0.58, 4.655, 17.475], [4.057, 5.023, 24.636], [7.518, 6.709, 20.964], [2.303, 2.62, 22.625], [0.563, 5.02, 24.64], [9.304, 7.874, 22.625], [5.812, 0.097, 22.813], [4.177, 0.545, 17.055], [7.799, 1.224, 17.235], [3.754, 4.508, 17.328], [2.135, 2.698, 20.542], [8.733, 8.91, 18.542], [5.809, 9.477, 18.848], [5.812, 9.125, 24.203], [5.805, 2.623, 22.622], [4.108, 5.625, 18.962], [7.558, 5.024, 24.64], [9.244, 2.627, 20.489], [6.303, 8.123, 13.096], [0.553, 2.578, 24.581], [9.306, 3.874, 24.215], [5.837, 8.146, 20.445], [5.811, 5.344, 22.82], [9.29, 6.278, 19.146], [7.559, 6.463, 23.11], [4.105, 6.778, 20.867], [7.589, 9.237, 20.715], [2.313, 9.122, 24.203], [0.563, 6.457, 23.108], [7.516, 0.124, 19.069], [5.26, 5.618, 15.223], [2.319, 7.869, 22.618], [7.552, 2.581, 24.583], [4.066, 7.83, 24.576], [9.311, 5.348, 22.828], [2.407, 8.177, 20.479], [4.059, 1.211, 23.103], [0.737, 5.528, 19.289], [0.493, 9.204, 20.267], [9.474, 0.99, 19.227], [0.566, 1.463, 21.046], [0.568, 7.828, 24.575], [4.067, 9.357, 20.683], [2.311, 5.342, 22.818], [9.31, 9.126, 24.208], [7.664, 3.93, 20.914], [8.46, 3.456, 18.654], [0.561, 10.269, 24.634], [7.477, 5.268, 19.324], [4.154, 0.256, 19.006], [9.122, 3.493, 15.646], [2.308, 0.094, 22.814], [0.558, 1.21, 23.107], [2.309, 3.873, 24.21], [7.494, 7.727, 16.329], [5.812, 7.872, 22.618], [6.06, 6.752, 18.87], [2.511, 9.365, 18.654], [0.624, 7.575, 17.488], [4.213, 7.237, 17.516], [2.337, 6.805, 18.951], [0.299, 3.893, 20.36], [0.008, 4.844, 15.743], [6.188, 2.875, 15.849], [5.57, 0.02, 14.188], [5.001, 8.221, 15.352], [2.417, 7.86, 16.956], [0.68, 0.116, 18.929], [2.168, 1.401, 18.959], [0.972, 9.397, 14.169], [4.906, 1.394, 15.481], [4.021, 1.758, 20.858], [9.811, 6.532, 15.553], [5.905, 6.793, 16.508], [0.908, 0.471, 13.138], [5.861, 1.489, 19.021], [3.637, 2.688, 14.809], [7.742, 3.05, 16.85], [2.417, 6.493, 15.782], [3.478, 4.57, 15.438], [7.046, 5.057, 17.253], [5.517, 4.348, 19.627], [9.865, 9.308, 14.955]]}, "structure_after_r2SCAN": {"cell_angstrom": [10.5, 10.5, 30.0], "elements": "O O O O O O Si O O O O Si O Si O O O O O O Si Si O O O Si O O Si Si O O Si O O O Si Si O O O Si O Si O Si O O O O O Si Si Si O O Si Si O Si O Si O Si O O O Si O O O Si O O O Hf O O O Hf Hf Hf O O O Hf Hf O O O O O O O O O O O Hf O O Hf O Hf O Hf O O Hf Hf O O Hf O O Hf Hf Hf O O O O O Hf Hf Hf O O O O O O Hf O O O Hf Hf O O Hf Hf O O O O O O O O Nb O O O Nb Nb O Nb Zr O O Nb O O O Nb O Zr O O O", "tags": "100011010110110101000100011010111101001101001011100110001101101100100010121122221211212212122221111112212112212121122112222121111212211211122212111111111111111111111111111", "positions_angstrom": [[10.404, 5.383, 12.569], [0.661, 9.747, 8.336], [6.392, 0.08, 6.071], [7.056, 6.276, 7.961], [9.112, 1.13, 11.944], [6.544, 4.461, 9.796], [3.548, 4.322, 8.582], [1.303, 4.217, 14.696], [1.014, 5.761, 5.713], [2.269, 8.899, 10.637], [3.777, 9.093, 12.94], [2.032, 4.522, 6.012], [3.901, 6.961, 11.637], [6.428, 9.398, 10.096], [0.21, 8.219, 6.218], [8.586, 2.105, 9.621], [8.786, 9.761, 7.06], [3.567, 5.408, 9.733], [6.623, 9.384, 8.485], [3.448, 2.837, 9.23], [7.683, 5.137, 8.891], [3.684, 8.554, 11.402], [4.848, 4.446, 7.613], [6.923, 8.059, 6.135], [3.56, 4.6, 5.36], [10.328, 6.029, 9.652], [4.9, 4.418, 11.823], [0.083, 6.417, 8.124], [1.655, 10.053, 9.634], [8.781, 2.547, 8.085], [7.238, 8.124, 10.701], [2.416, 4.805, 12.09], [5.134, 8.952, 13.933], [2.058, 9.2, 15.526], [0.452, 0.403, 5.957], [0.613, 2.838, 11.981], [10.4, 6.648, 6.514], [6.131, 1.59, 6.638], [0.652, 4.713, 10.14], [8.823, 7.529, 12.664], [1.228, 3.154, 5.563], [0.899, 4.385, 11.73], [7.602, 1.926, 7.197], [0.953, 1.858, 6.524], [0.15, 7.216, 10.709], [5.069, 4.354, 6.006], [8.759, 5.762, 9.906], [4.882, 9.171, 10.505], [7.139, 2.901, 11.73], [2.431, 1.623, 7.133], [10.278, 2.245, 7.578], [0.225, 1.282, 11.874], [7.881, 1.618, 11.003], [3.51, 1.493, 8.325], [5.62, 2.829, 5.686], [5.017, 1.381, 7.792], [7.302, 7.348, 12.139], [6.465, 4.364, 11.419], [8.871, 6.285, 6.028], [3.709, 5.402, 11.339], [0.807, 0.613, 10.521], [7.275, 6.494, 6.369], [7.069, 5.727, 12.069], [10.281, 6.991, 12.285], [2.263, 4.556, 7.624], [8.531, 4.134, 7.953], [6.916, 0.348, 10.695], [10.399, 9.663, 6.89], [6.222, 5.468, 5.614], [3.064, 0.186, 9.135], [0.884, 7.86, 13.104], [7.186, 9.444, 6.95], [0.416, 6.729, 20.876], [3.857, 10.237, 24.533], [2.434, 4.419, 19.756], [8.995, 7.919, 20.306], [9.094, 2.59, 22.532], [7.354, 7.797, 24.488], [7.359, 10.24, 24.536], [5.605, 3.838, 24.116], [5.761, 2.659, 20.49], [7.356, 1.18, 23.011], [0.021, 10.126, 17.179], [7.35, 1.307, 20.821], [3.855, 2.544, 24.483], [9.236, 8.248, 16.595], [3.86, 6.424, 23.01], [9.107, 0.06, 22.722], [0.381, 4.585, 17.397], [3.854, 4.988, 24.541], [7.304, 6.667, 20.867], [2.1, 2.584, 22.531], [0.36, 4.984, 24.546], [9.102, 7.838, 22.53], [5.609, 0.061, 22.719], [3.968, 0.484, 16.994], [7.578, 1.161, 17.109], [3.568, 4.405, 17.263], [1.932, 2.643, 20.45], [8.558, 8.87, 18.444], [5.607, 9.428, 18.765], [5.609, 9.089, 24.108], [5.602, 2.588, 22.528], [3.906, 5.55, 18.882], [7.355, 4.989, 24.545], [9.044, 2.57, 20.398], [6.267, 8.106, 13.101], [0.35, 2.542, 24.486], [9.104, 3.839, 24.12], [5.64, 8.098, 20.354], [5.608, 5.308, 22.726], [9.091, 6.227, 19.068], [7.356, 6.428, 23.016], [3.91, 6.727, 20.768], [7.395, 9.192, 20.614], [2.11, 9.086, 24.108], [0.36, 6.422, 23.013], [7.318, 0.082, 18.97], [5.061, 5.586, 15.17], [2.116, 7.833, 22.524], [7.349, 2.546, 24.488], [3.864, 7.795, 24.481], [9.108, 5.312, 22.733], [2.204, 8.118, 20.391], [3.856, 1.175, 23.008], [0.527, 5.466, 19.205], [0.291, 9.15, 20.18], [9.268, 0.946, 19.126], [0.366, 1.404, 20.946], [0.365, 7.792, 24.48], [3.869, 9.303, 20.604], [2.108, 5.306, 22.723], [9.107, 9.091, 24.113], [7.469, 3.878, 20.826], [8.248, 3.388, 18.569], [0.358, 10.233, 24.539], [7.282, 5.216, 19.244], [3.954, 0.209, 18.941], [8.96, 3.462, 15.553], [2.105, 0.058, 22.72], [0.356, 1.174, 23.013], [2.106, 3.838, 24.116], [7.332, 7.658, 16.246], [5.609, 7.837, 22.524], [5.875, 6.709, 18.755], [2.307, 9.308, 18.594], [0.417, 7.54, 17.432], [4.004, 7.15, 17.446], [2.133, 6.74, 18.864], [0.102, 3.829, 20.262], [-0.136, 4.79, 15.651], [5.994, 2.898, 15.811], [5.543, -0.01, 14.191], [4.881, 8.188, 15.319], [2.22, 7.775, 16.904], [0.479, 0.062, 18.832], [1.956, 1.354, 18.863], [0.841, 9.408, 14.165], [4.795, 1.335, 15.472], [3.821, 1.697, 20.761], [9.663, 6.483, 15.468], [5.743, 6.733, 16.469], [0.882, 0.486, 13.133], [5.665, 1.447, 18.922], [3.514, 2.598, 14.75], [7.577, 3.004, 16.758], [2.185, 6.397, 15.744], [3.32, 4.479, 15.366], [6.883, 5.021, 17.169], [5.329, 4.312, 19.554], [9.696, 9.282, 14.866]]}, "run_times": ["melt and quench of 2 cells with the learned potential PET-MAD, 64 runs (171 atoms): 4,089 to 6,558 s each on 4 vCPUs (AMD EPYC).", "r²SCAN relaxation, 128 runs (171 atoms): 105 to 1,025 s each on 16 vCPUs (AMD EPYC, Intel Xeon).", "HSE06 single point, 4 runs (171 atoms): 503 to 756 s each on 16 vCPUs (AMD EPYC)."]}